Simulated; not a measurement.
{"formula": "LaSc2Zn9", "space_group": "R-3m", "property": "optical response and colour of a metal", "method": {"name": "r²SCAN", "program": "dft", "known_error": "In our tests on 21 metals, its reflectance near 633 nm missed the measured one by 4 percentage points in the median, but by 19 to 28 in copper, TiN and AuAl₂, and in an earlier test by 38 in VN."}, "notes": ["The spectrum is that of independent particles, without local fields or spin–orbit coupling. The free electrons' damping isn't calculated, but taken as 0.1 eV. The transitions between bands are smeared by 0.1 eV, and their lifetimes, which would smooth peaks and dips, are left out.", "A reflectance is a flat surface's at normal incidence, and the colour is that of its mirror reflection in daylight. They and ε are means over polarisations. The film is free-standing and has that mean ε, and the sunlight is AM1.5G. The sphere is far smaller than the wavelength, and a value for a range is a mean over photon energy.", "r²SCAN misplaces the f levels of La, so the transitions from or to them are unreliable.", "The lowest plasmon is taken as the first energy at which ε₁ rises through zero with an ε₂ under 2, or under 5 if that zero is sharp. The strongest peak of energy loss can lie far higher. Over 8 eV ε₁ often grazes zero, so the plasmon can be many eV wide, and another zero could have counted. Its energy hasn't been tested against measurement."], "structure": {"cell": {"a": 5.319, "c": 25.238}, "sites": [["La", "3a", 0, 0, 0], ["Sc", "6c", 0, 0, 0.145], ["Zn", "3b", 0, 0, 0.5], ["Zn", "6c", 0, 0, 0.3353], ["Zn", "18h", 0.1626, 0.8374, 0.2473]], "relaxed_in": "r²SCAN", "starting_structure": "a calculated one from the Alexandria database"}, "values": {"unscreened_plasma_energy_of_free_electrons_eV": 4.05, "least_unscreened_plasma_energy_over_polarisations_eV": 3.93, "polarisation_of_plasmon_and_onset": "none, as they are those of the mean ε", "lowest_plasmon_eV": 13.14, "interband_onset_eV": null, "reflectance_percent": {"450 nm": 51, "550 nm": 54, "633 nm": 58, "650 nm": 59}, "permittivity_at_633_nm": {"ε1": -4.9, "ε2": 18}, "interband_ε2": {"0.5 eV": 93, "0.75 eV": 53, "1 eV": 33, "1.25 eV": 24, "1.5 eV": 19, "2 eV": 17, "3 eV": 13, "5 eV": 12}, "plasmonic_quality_−ε1/ε2_at_633_nm": 0.27, "colour_CIELAB": {"L*": 78, "a*": 3, "b*": 3, "C*": 4}, "sunlight_absorbed_by_an_opaque_piece_percent": 38, "daylight_through_a_10_nm_film_percent": 28, "width_of_hyperbolic_range_eV": 0.0, "absorption_of_a_small_sphere_in_water_um2_per_um3": {"400 to 700 nm": 17, "700 to 1350 nm": 5.7}, "mean_interband_ε2_from_800_to_2500_nm": 39}, "ground_state": {"method": "r²SCAN", "program": "dft", "energy_above_hull_meV_per_atom": 10, "magnetic_order": "none"}, "notes_on_the_results": {"notes": ["The free electrons' plasma energy is 4.05 eV (4.1 across c and 3.9 along c). With the transitions between bands, the lowest plasmon lies at 13.14 eV, where the mean ε₁ rises through zero and ε₂, with the free electrons' part, is 0.55.", "The mean ε₂ of the transitions between bands is already over 1 at 0.3 eV, the lowest energy that is looked at, so no onset is given. A clear window, in which it stays under 1 just above the plasmon, is looked for only where the plasmon lies under 5 eV.", "At 633 nm, depending on the polarisation, it reflects 55% across c and 64% along c, a contrast of 9 points.", "The absorption of a small sphere of it in water has no strong, clear peak between 0.5 and 5 eV, but rises to 45 μm² per μm³ by 5 eV. The sphere's plasmon needs ε₁ near −3.5 and a small ε₂.", "From 3.89 eV to 4.28 eV, ε₁ is negative for one polarisation and positive for another, and that is the widest of several such stretches. But to count as hyperbolic it has to be larger in size than ε₂ in both, and no such range is 0.05 eV wide. Within that stretch it comes nearest at 4.13 eV, where ε is −0.85 + 12i across c and 0.80 + 10i along c."]}, "run_times": {"this_property": ["r²SCAN single point with independent-particle optics (12 atoms, 320 k-points, 158 bands, k·p interpolation between the k-points): 1.8 min on 4 vCPUs (AMD EPYC)."]}}